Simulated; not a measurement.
{"formula": "La3C3Cl2", "space_group": "P2_1/c", "property": "electric field gradients and quadrupole couplings", "method": {"name": "r²SCAN", "program": "dft", "known_error": "In our tests on 74 crystals, 83 quadrupole couplings of various elements lay typically 10% from the measured ones, and within 25% four times in five, though small ones can be far off."}, "notes": ["The gradients are for atoms at rest. Vzz is the tensor's principal value of largest size. A coupling is the size of eQVzz/h, for the isotope's tabulated quadrupole moment Q (Stone, IAEA, INDC(NDS)-0833, 2021). A site's number counts its element's sites in the structure's order."], "structure": {"cell": {"a": 7.8, "b": 12.947, "c": 6.974, "beta": 104.27}, "sites": [["La", "4e", 0.1183, 0.1785, 0.3657], ["La", "4e", 0.1907, 0.0072, 0.8766], ["La", "4e", 0.2652, 0.6507, 0.8639], ["C", "4e", 0.0051, 0.6324, 0.5278], ["C", "4e", 0.0585, 0.5295, 0.9712], ["C", "4e", 0.1133, 0.7043, 0.4784], ["Cl", "4e", 0.3846, 0.1856, 0.7631], ["Cl", "4e", 0.4494, 0.0574, 0.2622]], "relaxed_in": "r²SCAN", "starting_structure": "a calculated one from the Materials Project"}, "values": {"sites": {"La1": {"Vzz_1e21_V_per_m2": 4.38, "asymmetry": 0.65, "isotope": "139La", "quadrupole_coupling_size_MHz": 21.8, "highest_NQR_line_MHz": 4.47}, "La2": {"Vzz_1e21_V_per_m2": -6.34, "asymmetry": 0.69, "isotope": "139La", "quadrupole_coupling_size_MHz": 31.6, "highest_NQR_line_MHz": 6.43}, "La3": {"Vzz_1e21_V_per_m2": 8.58, "asymmetry": 0.56, "isotope": "139La", "quadrupole_coupling_size_MHz": 42.7, "highest_NQR_line_MHz": 8.86}, "C1": {"Vzz_1e21_V_per_m2": -3.8, "asymmetry": 0.09}, "C2": {"Vzz_1e21_V_per_m2": -4.73, "asymmetry": 0.2}, "C3": {"Vzz_1e21_V_per_m2": -3.88, "asymmetry": 0.36}, "Cl1": {"Vzz_1e21_V_per_m2": -2.73, "asymmetry": 0.6, "Vzz_axis": "at 57° to its shortest bond (to La)", "isotope": "35Cl", "quadrupole_coupling_size_MHz": 5.38, "highest_NQR_line_MHz": 2.85}, "Cl2": {"Vzz_1e21_V_per_m2": -4.3, "asymmetry": 0.32, "Vzz_axis": "at 75° to its shortest bond (to La)", "isotope": "35Cl", "quadrupole_coupling_size_MHz": 8.5, "highest_NQR_line_MHz": 4.32}}}, "ground_state": {"method": "r²SCAN", "program": "dft", "energy_above_hull_meV_per_atom": 0, "magnetic_order": "none"}, "notes_on_the_results": {"notes": ["By Löwdin's projections, Cl1's p orbital along the axis of Vzz holds 1.83 electrons, and the two across it 1.80 each on average; Cl2's p orbital along the axis of Vzz holds 1.87 electrons, and the two across it 1.80 each on average. These counts move charge from anions to cations, so they compare only between sites with like neighbours, and to about 0.03 electron. In our tests an imbalance of under 0.2 electron followed the gradient poorly.", "At La1, La2, La3, C1, C2 and C3, a coarser mesh of k-points may change the gradient by up to a quarter, or by 0.04 × 10²¹ V/m² where it is small."]}, "run_times": {"this_property": ["r²SCAN single point with electric field gradients, 2 runs (32 atoms): 22 s (168 k-points) and 26 s (90 k-points) on 16 vCPUs (AMD EPYC).", "r²SCAN single point (32 atoms, 144 k-points): 60 s on 16 vCPUs (AMD EPYC).", "Together these used 29 vCPU-minutes."]}}